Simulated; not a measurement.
{"formula": "Rb2CuAgH4", "space_group": "Fddd", "property": "band gap", "method": {"name": "HSE06, without phonons or spin–orbit coupling, but for the values that name the coupling", "program": "dft", "known_error": "In our tests on 80 compounds of Cu or Ag, HSE06 missed the measured gap by 0.35 eV on average, and was usually too narrow."}, "notes": ["HSE06's band edges were sought on its k-mesh, at points where the ground state's bands lie at or near their edges, and where its own levels pointed to a narrower gap. So a place that symmetry doesn't fix is usually taken from those bands, and is only rough.", "Coordinates of k are in the reciprocal axes of the conventional cell."], "structure": {"origin_choice": 2, "cell": {"a": 4.963, "b": 11.633, "c": 21.104}, "sites": [["Rb", "16g", 0.125, 0.125, 0.452], ["Cu", "8a", 0.125, 0.125, 0.125], ["Ag", "8b", 0.125, 0.125, 0.625], ["H", "32h", 0.0884, 0.2923, 0.3322]], "relaxed_in": "r²SCAN", "starting_structure": "a calculated one from the Alexandria database"}, "values": {"band_gap_eV": 2.55, "gap_type": "direct", "valence_top_at": "near k = (0.49, 0.01, 0)", "conduction_bottom_at": "near k = (0.49, 0.01, 0)", "least_direct_gap_eV": 2.55, "band_gap_with_spin_orbit_eV": 2.55}, "ground_state": {"method": "r²SCAN", "program": "dft", "energy_above_hull_meV_per_atom": 20, "band_gap_eV": 1.9, "magnetic_order": "none"}, "notes_on_the_results": {"notes": ["Spin–orbit coupling doesn't change the gap in r²SCAN on this structure, and so is taken not to change HSE06's."]}, "run_times": {"this_property": ["HSE06 single point with band energies (16 atoms, 40 k-points, bands at 2 k-points): 11 s on 16 vCPUs (AMD EPYC).", "r²SCAN+SOC single point with band energies (16 atoms, 48 k-points, with a search for the band edges over many further k-points): 7 s on 16 vCPUs (AMD EPYC).", "Together these used 4.8 vCPU-minutes.", "Of these, the runs added for a study of the band edges with spin–orbit coupling (methods run: r²SCAN+SOC) used 1.9 vCPU-minutes.", "A calculation may also rest on runs that weren't added for it."]}}